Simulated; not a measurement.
{"formula": "Co2Ni9Ga", "space_group": "P4/mmm", "property": "relaxed structure and formation energy", "method": {"name": "r²SCAN", "program": "dft", "known_error": "On magnetic metals in our tests, it missed measured formation enthalpies by 0.08 eV per atom and volumes by 2% on average. Its competing phases and elements may have used any of our builds. Put on one zero, their energies agreed within 0.13 meV per atom in nine of ten, but about one magnetic run in fifty ended in another state."}, "notes": ["A learned potential took the relaxation's first steps, and DFT finished it. No distortion of lower symmetry was looked for, except any that an order of spins or orbitals brings, so the crystal may be unstable against one.", "The hull is built from a list of measured and predicted phases of these elements, in the same method. Most of those were relaxed by a learned potential and then loosely by DFT, which in a few left the potential's cell as it was.", "In our tests the cohesive energies of 22 transition metals missed by 0.4 eV per atom on average, and a compound carries its elements' errors in proportion.", "The states at the Fermi level are averaged over about 0.1 eV.", "A label such as Ni1 counts that element's sites, in the structure's order.", "The formation energy is relative to ferromagnetic fcc Co (lower in r²SCAN than its usual form), ferromagnetic fcc Ni and α-Ga.", "Our list of phases has no other structure of this formula, so none was compared.", "r²SCAN puts the magnetic metals Cr, Fe and Co too low in energy beside many of their compounds, so one that has been made can seem unstable, most of all where that element is among its competing phases. In our tests, the formation energies of CoSb, Co₂P, Zr₂Co, HfCo₂, FeGe, FeSi and Cr₃Si lay about 0.1 to 0.2 eV per atom above measured ones, but those of Pt's alloys with Cr or Fe (CrPt₃, FePt, FePt₃ and Fe₃Pt) lay about as far below.", "r²SCAN can give a metal moments that are too large, or that the real one lacks, and can choose the wrong order."], "structure": {"cell": {"a": 3.49, "c": 10.623}, "sites": [["Co", "2g", 0, 0, 0.3332], ["Ni", "1c", 0.5, 0.5, 0], ["Ni", "2e", 0, 0.5, 0.5], ["Ni", "2h", 0.5, 0.5, 0.335], ["Ni", "4i", 0, 0.5, 0.1706], ["Ga", "1a", 0, 0, 0]], "relaxed_in": "r²SCAN", "before_relaxation": {"source": "a calculated one from the Alexandria database", "space_group": "P4/mmm", "cell": {"a": 3.538, "c": 10.643}, "sites": [["Co", "2g", 0, 0, 0.3344], ["Ni", "1c", 0.5, 0.5, 0], ["Ni", "2e", 0, 0.5, 0.5], ["Ni", "2h", 0.5, 0.5, 0.3357], ["Ni", "4i", 0, 0.5, 0.1725], ["Ga", "1a", 0, 0, 0]]}}, "values": {"formation_energy_eV_per_atom": -0.083, "energy_above_hull_meV_per_atom": 18, "cohesive_energy_eV_per_atom": 4.6, "band_gap_eV": 0.0, "states_at_fermi_level_per_eV_per_atom": 0.73, "unenhanced_sommerfeld_coefficient_mJ_per_K2_per_mol_of_atoms": 1.73, "density_g_per_cm3": 9.19, "volume_Å3_per_atom": 10.78, "magnetic_order": "ferromagnetic", "kind_of_order_is_decided_in_this_method": true, "net_moment_μB_per_formula_unit": 9.68, "dimensions_of_bonding": 3, "is_polar": false, "nearest_neighbours_Å": {"Co–Ni": 2.46, "Ni–Ga": 2.47, "Ni–Ni": 2.47}, "neighbours": {"Co": "12 Ni (4 at 2.46, 4 at 2.47 and 4 at 2.49 Å) [cuboctahedron]", "Ni1": "4 Ga at 2.47 Å and 8 Ni at 2.52 Å [cuboctahedron]", "Ni2": "8 Ni at 2.47 Å and 4 Co at 2.49 Å [cuboctahedron]", "Ni3": "4 Co at 2.47 Å and 8 Ni at 2.47 Å [cuboctahedron]", "Ni4": "2 Co at 2.46 Å, 8 Ni (6 at 2.47 and 2 at 2.52 Å) and 2 Ga at 2.52 Å [cuboctahedron]", "Ga": "12 Ni (4 at 2.47 and 8 at 2.52 Å) [cuboctahedron]"}, "shortest_distances_of_other_pairs_Å": {"Co–Co": 3.49, "Ga–Ga": 3.49, "Co–Ga": 3.54}, "lowest_mixture_of_other_formulas": [{"formula": "CoNi8", "space_group": "I4/mmm", "share_of_atoms": 0.429, "formation_energy_eV_per_atom": -0.007, "structure_is_from": "Alexandria"}, {"formula": "Ni3Ga", "space_group": "Pm-3m", "share_of_atoms": 0.333, "formation_energy_eV_per_atom": -0.278, "structure_is_from": "the Materials Project"}, {"formula": "CoNi", "space_group": "Pmma", "share_of_atoms": 0.238, "formation_energy_eV_per_atom": -0.024, "structure_is_from": "our own calculations"}], "energy_above_that_mixture_meV_per_atom": 18}, "notes_on_the_results": {"notes": ["The relaxed crystal is itself among the listed phases, one from Alexandria."]}, "run_times": {"relaxation_and_ground_state": ["The learned potential PET-OMat, first guess at the structure, which DFT may not use (12 atoms): 6 s on 4 vCPUs (Intel Xeon).", "r²SCAN single point, 9 runs (12 atoms): from 12 s (384 k-points, light settings) to 31 s (384 k-points, spin-polarised, light settings) on 4 vCPUs (AMD EPYC), summing to 3.7 min.", "r²SCAN single point, 11 runs (spin-polarised): from 19 s (12 atoms, 784 k-points) to 2.9 min (24 atoms, 200 k-points, light settings) on 16 vCPUs (AMD EPYC), summing to 8.2 min.", "r²SCAN relaxation, 3 runs (spin-polarised): from 18 s (12 atoms, 288 k-points, 5 steps) to 39 s (24 atoms, 144 k-points, 4 steps) on 16 vCPUs (AMD EPYC), summing to 88 s.", "r²SCAN single point, 11 runs (spin-polarised, light settings): from 63 s to 2.9 min (both of those: 24 atoms, 192 k-points) on 16 vCPUs (AMD EPYC), summing to 18 min.", "r²SCAN single point with band energies (12 atoms, 784 k-points, bands at 164 k-points, spin-polarised): 33 s on 16 vCPUs (AMD EPYC).", "Together these used 7.7 vCPU-hours."]}}